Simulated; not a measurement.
{"formula": "NH6AsO4", "space_group": "I-42d", "property": "the electronic and static permittivities, Born charges and optical vibrations at Γ", "method": {"name": "the dielectric response, starting from the crystal as relaxed in HSEsol", "program": "our DFT code", "run_in": "HSEsol", "as_run": ["Our DFT code calculated the response to a field and the vibrations at Γ by perturbation theory in HSEsol, for the relaxed crystal. The force constants come from a coarser k-mesh than usual, and are corrected by the change that r²SCAN shows between the two."], "by_quantity": ["birefringence: HSEsol, of the electrons alone, at long wavelengths; in size", "refractive index: HSEsol, of the electrons alone, at long wavelengths"], "in_general": "Perturbation theory gives the electronic permittivity and, except in most magnets, the Born charges. Where it can't take the ground state's functional, another stands in. Harmonic vibrations give the ions' part. Against measurements, r²SCAN's electronic permittivity was typically 5% off (HSE06's 2%), at worst 31% high or 66% low, and the top frequency 3%. Across 120 crystals, r²SCAN's static permittivity was typically 4% off below 20, and 21% above. Our DFT code gives the electrons' response and force constants. A repeat uses VASP. Our own scripts take slopes where runs give only forces or Berry phases, impose symmetry and sum rules, find the modes, and apply Gonze and Lee's formulas.", "caveats": ["In the real crystal, the H of each of the shortest hydrogen bonds lies in one of two places at random. Here it lies midway between them."]}, "notes": ["Our DFT code calculated the response to a field and the vibrations at Γ by perturbation theory in HSEsol, for the relaxed crystal. The force constants come from a coarser k-mesh than usual, and are corrected by the change that r²SCAN shows between the two."], "caution": "Some of these results are doubtful; see the notes after them.", "structure": {"cell": {"a": 7.45, "c": 8.087}, "sites": [["N", "4a", 0, 0, 0], ["H", "8d", 0.3421, 0.25, 0.125], ["H", "16e", 0.0201, 0.613, 0.3219], ["As", "4b", 0, 0, 0.5], ["O", "16e", 0.0901, 0.6638, 0.8658]], "relaxed_in": "HSEsol", "starting_structure": "a calculated one from the Materials Project"}, "values": {"electronic_permittivity": 2.38, "static_permittivity": null, "refractive_index": 1.543, "birefringence": 0.08, "lowest_optical_vibration_at_Γ_in_cm⁻¹": -597, "highest_vibration_at_Γ_without_the_longitudinal_shift_in_cm⁻¹": 3249, "highest_vibration_at_Γ_with_the_longitudinal_shift_in_cm⁻¹": 3306}, "notes_on_the_results": {"notes": ["Electronic permittivity ε∞, with the ions held: 2.46 in the plane of a and b and 2.22 along c, with a mean of 2.38. Well below the gap and above the vibrations, the mean gives a refractive index of 1.543, and the birefringence is 0.080, with the lower index for a field along c.", "Born charges in e, as means over directions: N −0.79, H1 +1.08 (principal values +0.20, +0.20 and +2.84), H2 +0.54 (principal values +0.22, +0.27 and +1.12), As +3.19, O −1.68 (principal values −2.58, −1.57 and −0.88).", "The static permittivity is too unsure to count as a result. A vibration at Γ is imaginary, at 597i cm⁻¹, so in HSEsol the crystal would distort, unless zero-point motion or heat holds it. The ions' response holds only at a minimum. Moving the atoms along the vibration at 597i cm⁻¹ would lower the space group to Fdd2. From the electrons and the real vibrations alone, the static permittivity would be 9.02 in the plane of a and b and 5.20 along c, with a mean of 7.75.", "Optical vibrations at Γ, without the longitudinal shift, run from 597i to 3249 cm⁻¹, and number 69. Other imaginary ones lie at 588i cm⁻¹. The lowest one's kinetic energy is 67% H, 16% As and 15% O, and the highest one's 91% H. With the field that a long polar wave brings, the highest frequency in any direction is 3306 cm⁻¹.", "By site, the lowest vibration's kinetic energy is 67% H1, 16% As and 15% O."], "on_the_method": {"caveats": ["The static permittivity is too unsure to count as a result. A vibration at Γ is imaginary, at 597i cm⁻¹, so in HSEsol the crystal would distort, unless zero-point motion or heat holds it.", "Other imaginary ones lie at 588i cm⁻¹."]}}, "run_times": {"this_calculation": ["Our DFT code, HSEsol DFPT Γ-point phonons with their ground state (24 atoms, 16 k-points): 6.9 min on 16 vCPUs (AMD EPYC).", "Our DFT code, r²SCAN DFPT Γ-point phonons with their ground state, 2 runs (24 atoms): 52 s (16 k-points) and 2.0 min (45 k-points) on 16 vCPUs (AMD EPYC).", "Our DFT code, HSEsol single point (24 atoms, 16 k-points): 15 s on 16 vCPUs (AMD EPYC).", "Our DFT code, HSEsol DFPT permittivity and Born charges with their ground state (24 atoms, 16 k-points): 1.9 min on 16 vCPUs (AMD EPYC).", "Together these used 3.2 vCPU-hours."]}}